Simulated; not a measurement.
{"formula": "LiBiO3", "space_group": "Pccn", "property": "band gap", "method": {"name": "HSE06, without phonons or spin–orbit coupling, but for the values that name the coupling", "program": "dft", "known_error": "In our tests on 150 semiconductors to which it gave 1 to 4 eV, HSE06 missed the measured gap by 0.3 eV on average, and was up to about 1 eV too narrow in ionic ones."}, "notes": ["The change that spin–orbit coupling makes to the gap is from HSE06 made self-consistent with it."], "caution": "The crystal's structure or ground state is in some doubt; see the notes after the results.", "values": {"band_gap_eV": 1.6, "gap_type": "direct", "valence_top_at": "Γ", "conduction_bottom_at": "Γ", "least_direct_gap_eV": 1.6, "band_gap_with_spin_orbit_eV": 1.64, "least_direct_gap_with_spin_orbit_eV": 1.64}, "measured": ["Measured: band gap 1.63 eV.", "Measured: optical gap 1.63 eV (diffuse reflectance).", "Measured: optical gap 1.7 eV (diffuse reflectance).", "Measured: optical gap 1.8 eV (diffuse reflectance)."], "structure": {"cell": {"a": 4.935, "b": 8.858, "c": 10.748}, "sites": [["Li", "8e", -0.0009, 0.2113, 0.0953], ["Bi", "8e", 0.0039, 0.5859, 0.1367], ["O", "4c", 0.25, 0.25, 0.4483], ["O", "4d", 0.25, 0.75, 0.2205], ["O", "8e", 0.1917, 0.5942, 0.958], ["O", "8e", 0.2213, 0.0825, 0.1998]], "relaxed_in": "r²SCAN", "starting_structure": "a calculated one from the Materials Project"}, "ground_state": {"method": "r²SCAN", "program": "dft", "energy_above_hull_meV_per_atom": 0, "band_gap_eV": 0.72, "band_gap_with_spin_orbit_eV": 0.75, "magnetic_order": "none"}, "notes_on_the_results": {"notes": ["The coupling changes the ground state's gap by at most a third, and on average narrows its direct gaps by under a third of the least one, so the bands are taken not to be inverted by it.", "The remaining notes are on the crystal's structure and ground state.", "The ground state's band edges weren't searched for again with spin–orbit coupling, so its gap with that may be too wide."]}, "run_times": {"this_property": ["HSE06 single point with band energies (40 atoms, 32 k-points, bands at 1 k-point): 38 s on 32 vCPUs (AMD EPYC).", "HSE06 single point with band energies, 2 runs (40 atoms): 30 s (8 k-points, bands at 5 k-points) and 52 s (20 k-points, bands at 7 k-points) on 16 vCPUs (AMD EPYC).", "HSE06+SOC single point (40 atoms, 20 k-points): 3.1 min on 32 vCPUs (AMD EPYC).", "Together these used 2.3 vCPU-hours."]}}